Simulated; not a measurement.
{"formula": "AgGaSe2", "space_group": "I-42d", "property": "band gap's change with temperature", "method": {"name": "the non-adiabatic theory of Allen, Heine and Cardona, with r²SCAN's electrons and harmonic phonons from displaced atoms in a supercell, and a learned potential's thermal expansion", "program": "VASP 6.6.1, with our DFT code for the Born charges, the electronic permittivity and the expansion's effect on the gap; UPET 0.3.1 for the learned potentials; phonopy 4.13.0 to test the phonons; and our own scripts for the force constants, the longest polar waves, Fröhlich's estimate and the expansion", "known_error": "In our tests on tetrahedral group IV, III–V and II–VI semiconductors, 12 slopes near 300 K were typically 12% off measurement, mostly too gentle, and 15 zero-point shifts 40% off (most against the values in Miglio et al., arXiv:2011.12765), mostly too large in size, but other crystals may err far more: in LiH the method missed nearly all of the gap's measured fall from 0 to 300 K."}, "notes": ["Each shift, and each change of the cell, is from the static crystal, whose atoms are at rest. A band edge's shift is positive upward in energy. The edges' wave vectors are the ground state's, and a real or warm crystal may order its valleys otherwise. Excitons, spin–orbit coupling and the phonons' anharmonicity are left out.", "The thermal expansion is by the quasi-harmonic approximation to first order, in the learned potential PET-OMAD, on a structure that the potential relaxed and DFT didn't. Its strains are put on the cell that is given, and DFT gives their effect on the gap.", "Such potentials' expansions are typically 10 to 20% off measurement, and sometimes far more, and they often err on which axis expands more.", "The phonons were calculated in one supercell, of 64 atoms and with one wave vector for its electrons, and interpolated to a mesh of 16×16×16, with a correction for longer polar waves.", "The interpolation has the atoms' dipoles but not their quadrupoles, which overstates the piezoelectric coupling to sound, and can steepen the gap's fall by a few hundredths of a meV/K.", "The real gap of some compounds of Ag widens with warming. If this is such a crystal, even the slope's sign may be wrong. After our tests, and with our DFT code, this method gave PbTe +0.03 meV/K in all and −0.08 at a fixed lattice, against a measured +0.3 to +0.5 (quoted in arXiv:1809.02643).", "Fröhlich's binding, αħω, is what the field of the polar phonons alone would give a carrier at its band edge, and is only for comparison. Its mass is the square of the mean of √m over directions and over the edge's bands, a polar phonon's energy from the edge.", "The gap at 300 K is the ground state's gap plus the shift, so it has that gap's error.", "The remaining notes are on the crystal's structure and ground state.", "r²SCAN puts Cu's and Ag's filled d levels too high, so such a compound's gap is typically 0.6 to 1.1 eV too narrow, and can close."], "caution": "Some of these results are doubtful; see the notes after them.", "structure": {"cell": {"a": 6.016, "c": 10.995}, "sites": [["Ag", "4a", 0, 0, 0], ["Ga", "4b", 0, 0, 0.5], ["Se", "8d", 0.2823, 0.25, 0.125]], "relaxed_in": "r²SCAN", "starting_structure": "a measured one from the Crystallography Open Database"}, "values": {"slope_at_300_K_meV_per_K": -0.08, "zero_point_shift_meV": -49, "shift_at_300_K_meV": -49, "change_from_0_to_300_K_meV": 0, "band_gap_at_300_K_in_r²SCAN_eV": 0.79, "by_vibrations_at_a_fixed_lattice": {"slope_at_300_K_meV_per_K": -0.01, "zero_point_shift_meV": -36, "shift_at_300_K_meV": -24}, "by_thermal_expansion": {"slope_at_300_K_meV_per_K": -0.07, "zero_point_shift_meV": -13, "shift_at_300_K_meV": -25}, "valence_edge_at_a_fixed_lattice": {"at": "Γ", "slope_at_300_K_meV_per_K": -0.06, "zero_point_shift_meV": 18, "shift_at_300_K_meV": -6}, "conduction_edge_at_a_fixed_lattice": {"at": "Γ", "slope_at_300_K_meV_per_K": -0.06, "zero_point_shift_meV": -17, "shift_at_300_K_meV": -29}, "frohlich_coupling": {"hole": 0.54, "electron": 0.26}, "frohlich_binding_meV": {"hole": 14, "electron": 7}, "frohlich_mass_m_e": {"hole": 0.43, "electron": 0.097}, "mean_electronic_permittivity": 7.8, "mean_static_permittivity": 10.6, "mean_polar_phonon_meV": 25, "mean_phonon_meV": 17, "rms_displacement_along_one_axis_pm": {"Ga": {"0 K": 4.5, "300 K": 11.4}, "Se": {"0 K": 4.5, "300 K": 12.4}, "Ag": {"0 K": 5.6, "300 K": 18.4}}, "volume_change_in_a_learned_potential_percent": {"0 K": 0.45, "300 K": 0.87}, "axes_change_at_300_K_in_a_learned_potential_percent": {"a": 0.32, "c": 0.24}}, "measured": ["The measured band gap is 1.83 eV, at 10 K, by photoluminescence of free excitons, on a polycrystal, taken here to be of the form with space group I-42d (Nagaoka et al., Memoirs of the Faculty of Engineering, University of Miyazaki, 2010).", "A measured gap includes the effects of vibrations and of spin–orbit coupling, which usually narrow it, and an optical one is lower again by the exciton's binding. Where the gap is indirect, a value that isn't said to be direct or indirect may be the lowest direct gap.", "Measured: band gap 1.83 eV.", "Measured: band gap 1.8 eV.", "Measured: electronic permittivity 6.8 (298 K).", "Measured: electronic permittivity 6.8 (chalcopyrite).", "Measured: static permittivity 9.05 (in the basal plane, 300 K, infrared).", "Measured: static permittivity 12 (single crystal, along c, unclamped).", "Measured: static permittivity 10.48 (along c, 300 K, infrared)."], "ground_state": {"method": "r²SCAN", "program": "our DFT code", "energy_above_hull_meV_per_atom": 0, "band_gap_eV": 0.84, "magnetic_order": "none"}, "notes_on_the_results": {"notes": ["A second learned potential, PET-MAD, gives its own expansion, likewise of a structure that it relaxed, which moves the gap by −9 meV at 0 K and −10 meV at 300 K, with a slope of −0.023 meV/K.", "Halving that mesh moves the shifts at 0 and 300 K by 10 and 1 meV, and the slope by 0.04 meV/K.", "Ag moves so far that anharmonicity, which is left out, probably matters at 300 K.", "In VASP's runs for the vibrations, the gap between the wave vectors of the ground state's edges is 0.80 eV before any shift."]}, "run_times": {"this_property": ["Our DFT code, r²SCAN single point, 8 runs (8 atoms): from 10 s (5×5×5 k-mesh) to 14 s (200 k-points) on 4 vCPUs (AMD EPYC), summing to 1.7 min.", "Our DFT code, r²SCAN DFPT permittivity and Born charges with their ground state (8 atoms, 5×5×5 k-mesh, further k-points of its own for the field's response): 75 s on 4 vCPUs (Intel Xeon 6975P-C).", "The learned potential PET-OMAD, relaxation, and quasi-harmonic phonons in supercells (8-atom unit cell): 78 s on 4 vCPUs (AMD EPYC).", "Our DFT code, r²SCAN single point with band energies, 7 runs (8 atoms, 5×5×5 k-mesh, bands at 37 k-points): 13 to 18 s each on 4 vCPUs (AMD EPYC), summing to 1.8 min.", "The learned potential PET-MAD, relaxation, and quasi-harmonic phonons in supercells (8-atom unit cell): 3.5 min on 4 vCPUs (AMD EPYC)."]}}